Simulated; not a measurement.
{"formula": "BN", "space_group": "P6_3/mmc", "property": "point defect", "of": {"defect": "Co on B's site"}, "method": {"name": "HSE06 supercell at one k-point, with the atoms relaxed from where r²SCAN+rVV10 left them after a search in PBEsol, and corrected for its size, with r²SCAN+rVV10's changes of energy in a larger supercell of 200 atoms", "program": "VASP 6.6.1, with our DFT code for the band gap and the permittivities, and pydefect 0.10.1 for the correction", "known_error": "Twelve levels of V to Ni in five semiconductors, none an oxide or halide, lay 0.2 eV too near the valence band on average and up to 0.75; those tests had no larger supercell and no relaxation in the hybrid. This method failed a later check on 3d metals on a host atom's site, though it would have passed without the cases in Ge. It missed 10 of 29 measured levels, and we allowed at most a fifth. With each missed one put at a band edge, it was off by 22% of the gap on average, and a guess of mid-gap by 22%. That leaves out 16 more, which it hadn't settled or hadn't been run for. Of the 14 in hosts other than Ge it missed 1, and was off by 9%, against that guess's 22%."}, "notes": ["Charges from +2 to −4 were calculated, in a supercell of 96 atoms whose images lie 9.9 Å apart. There, at one mean-value k-point, away from Γ, VASP relaxed 35 defect structures with PBEsol, and then, with r²SCAN+rVV10, the best at each charge that the defect held. A relaxation stops, often at its first step in the second functional, once it is predicted to gain under 4 meV more in the first or 8 meV in the second, and that gain is counted. One that runs out of steps may have up to 50 meV left. The size correction (after Kumagai and Oba) uses a static permittivity of 3.2 to 6.3 by axis.", "An electron that might trap itself beside it wasn't sought. Only the nearest neighbours are listed, so longer bonds may be left out.", "The remaining notes are on the crystal's structure and ground state.", "The gap in r²SCAN+rVV10 is typically 20 to 30% too narrow, by our tests."], "caution": "Some of these results are doubtful; see the notes after them.", "values": {"host_band_gap_eV": 5.52, "stable_charges": [1, 0, -1, -2], "transition_levels": [{"charges": "+1/0", "above_valence_band_eV": 1.15, "below_conduction_band_eV": 4.37}, {"charges": "0/-1", "above_valence_band_eV": 2.64, "below_conduction_band_eV": 2.88}, {"charges": "-1/-2", "above_valence_band_eV": 5.46, "below_conduction_band_eV": 0.06}], "capture_of_a_carrier": {"charge_before": 1, "captures": "electron", "zero_phonon_line_eV": 4.37, "relaxation_energy_eV": 0.43, "mean_phonon_energy_meV": 115, "huang_rhys_factor": 3.7, "classical_barrier_to_nonradiative_capture_eV": 9.13, "emission_peak_if_radiative_eV": 3.94, "emission_width_at_300_K_eV": 0.53}}, "structure": {"cell": {"a": 2.501, "c": 6.526}, "sites": [["B", "2c", "1/3", "2/3", 0.25], ["N", "2d", "1/3", "2/3", 0.75]], "relaxed_in": "r²SCAN+rVV10", "starting_structure": "a measured one from the Crystallography Open Database"}, "ground_state": {"method": "r²SCAN+rVV10", "program": "our DFT code", "energy_above_hull_meV_per_atom": 0, "magnetic_order": "none"}, "notes_on_the_results": {"notes": ["VASP then relaxed the perfect cell and seven of the defect's structures in HSE06, on the same lattice but without dispersion forces. The perfect cell's atoms hardly moved. The valence-band top is the perfect cell's highest level, moved by r²SCAN's step from its k-point to the true top, and the gap of 5.5 eV is HSE06's by our DFT code.", "With r²SCAN+rVV10, VASP also relaxed the states that are stable or nearly so in a larger supercell, of 200 atoms whose images lie 12.5 Å apart, and corrected them likewise. That changed their energies by −0.01 eV at +1, −0.04 eV at 0, +0.05 eV at −1 and +0.04 eV at −2. HSE06 wasn't run in that cell, and its energies at those charges are given the same changes.", "As the Fermi level rises through the gap, the defect's charge goes from +1 to 0, then −1, then −2. (+1/0) lies 1.15 eV above the valence-band top and 4.37 eV below the conduction-band bottom. (0/−1) lies 2.64 eV above the valence-band top and 2.88 eV below the conduction-band bottom. (−1/−2) lies 5.46 eV above the valence-band top and 0.06 eV below the conduction-band bottom.", "Counting from the valence-band top, the study from r²SCAN+rVV10's energies, in the same gap, has (+1/0) at 1.52 eV; (0/−1) at 3.00 eV; (−1/−2) at 5.32 eV.", "At a charge of 0, it has 3 N at 1.76 Å, where B had 3 N at 1.44 Å, and lies 1.0 Å off the site. At a charge of −1, with three unpaired electrons and 90% of the atoms' spin on one Co, it has 4 N at 1.85 to 2.14 Å, where B had 3 N at 1.44 Å, and lies 1.2 Å off the site. At a charge of +1, with one unpaired electron and 73% of the atoms' spin on one Co, it has 4 N at 1.75 to 2.10 Å, where B had 3 N at 1.44 Å, and lies 1.0 Å off the site. At a charge of −2, with two unpaired electrons and 89% of the atoms' spin on one Co, it has 4 N at 1.89 to 2.13 Å and 1 B at 2.12 Å, where B had 3 N at 1.44 Å, and lies 1.3 Å off the site.", "The defect's own relaxation in HSE06 gained 0.03 eV at +2, 0.01 eV at +1, 0.03 eV at 0, 0.04 eV at −1, 0.29 eV at −2, 0.04 eV at −3 and 0.02 eV at −4.", "At a charge of +1 the defect can capture an electron from the conduction-band bottom, which frees 4.37 eV. The atoms then move, by 1.4 amu^½ Å in mass-weighted distance, and give 0.43 eV to phonons, so the emission peaks at 3.94 eV. Of that relaxation, 0.13 eV is the correction for the cell's size, mostly for the ions' polarisation beyond it. The motion and its forces are only those within the cell. By the forces that set off that motion, the phonons' mean energy is 115 meV, and so the Huang–Rhys factor is 3.7. That makes the band 0.52 eV wide at half its height in the cold, and 0.53 eV at 300 K. The two states' parabolas cross 9.1 eV up, which is the classical barrier to capture without light. Any error in HSE06's gap passes into these energies. Stiff modes rule the phonons' mean energy, so the Huang–Rhys factor is a lower bound. This isn't the light of a transition within Co's own d or f shells, which wasn't calculated. In our one test, HSE06 put the emission of C in GaN 0.6 eV too low.", "At a charge of −1, −3 and −4 at least one starting structure didn't settle, or rearranged the whole cell, and is left out. Where Co has a partly filled d or f shell, its levels are less sure, since its starting structures and spins come from semilocal functionals, and a hybrid too can misplace such a shell. That near the conduction-band bottom, and at so high a charge, (−1/−2) may not lie in the gap at all, given the error of the correction for the cell's size.", "In r²SCAN another spin lay about as low at a charge of 0. The hybrid may not have been run with that spin, so such a charge may be more stable than it seems here.", "HSE06 often makes so wide a gap too narrow, by a few tenths of an eV or, in the widest, by over 2 eV, so levels may lie further from one edge or both than is given, and one just inside the true gap may be missed.", "The functionals r²SCAN+rVV10 and HSE06 agree that this defect can turn positive (a donor level) or negative (an acceptor level), and that it is stable at a charge of +1, 0, −1 and −2. A level counts here however deep it is, and needn't dope the crystal. The defect has no settled list of charges in DD-RSH-CAM. Of the levels that can be compared, (+1/0) differs most: r²SCAN+rVV10 and HSE06 put it 28% and 21% of the way up their gaps, and differ by 7% of the gap. Levels that aren't settled in DD-RSH-CAM are left out of this comparison, and the functionals may differ more on those. These results aren't independent: each hybrid starts from r²SCAN+rVV10's structures and spins and tries no other charge, and r²SCAN+rVV10 takes HSE06's band edges.", "Across a series of dopants on B's site in this crystal, r²SCAN+rVV10, HSE06 and DD-RSH-CAM mostly agree on the trend of the levels that all three give as values. Among 12 dopants, 66 pairs of those levels have the same charges and lie at least 5% of the gap apart in some functional, and all three put 54 of these pairs in the same order. That leaves out any level that one of them doesn't settle, on which they may agree less. On whether a dopant can turn positive, negative, both or neither anywhere in the gap, they agree for 9 of the 9 whose stable charges all three give."]}, "run_times": {"this_property": ["Our DFT code, r²SCAN single point, 2 runs (4 atoms): 3 s (324 k-points) and 7 s (1,350 k-points) on 4 vCPUs.", "Our DFT code, r²SCAN single point with band energies, 4 runs (4 atoms): from 2 s (720 k-points, bands at 4 k-points) to 4 s (324 k-points, bands at 140 k-points) on 4 vCPUs, summing to 12 s.", "Our DFT code, HSE06 single point with band energies (4 atoms, 192 k-points, bands at 6 k-points): 12 s on 16 vCPUs (AMD EPYC).", "Our DFT code, r²SCAN DFPT Γ-point phonons, permittivity and Born charges with their ground state (4 atoms, 324 k-points, further k-points of its own for the field's response): 8 s on 4 vCPUs (Intel Xeon 6975P-C).", "pydefect, finite-size charge corrections, 51 runs: 2 to 3 s each on 4 vCPUs (AMD EPYC), summing to 1.9 min.", "Its runs, timed or not, include those on the perfect crystal, and the semilocal search for the defect's structures."]}}